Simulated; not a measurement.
{"material": "amorphous SiO₂/largely crystalline HfO₂ with an oxide layer of 75% Y and 25% P", "family": "dipole layers between amorphous silica and largely crystalline hafnia", "design": {"dopant": "P", "codopant": "Y", "share": 75}, "added_cations_1e14_per_cm2": {"P": 1.81, "Y": 5.44}, "method": "Learned potentials made this structure. NEP89 quenched the two films, and PET-MAD relaxed them, and then, with every mass set to 25 u, melted the middle of the stack at 5000 K, held it at 3200 K for 4.5 ps, cooled it to 1400 K in 9 ps and then to 100 K, and relaxed it. r²SCAN at 500 eV (PAW, Γ point, dipole correction) then relaxed it for up to 12 steps, towards 0.12 eV/Å. Atoms tagged 0 stayed where the potentials put them, and those tagged 2 moved as one body. The undoped stacks' and crystalline oxides' values were calculated beforehand in the DFT code, with the same PAW files. A threshold shift is the vacuum step of a blank, which is the same stack with a layer of HfO₂, less this stack's. In trials with P alone, no chain of bonds joined the silica to the hafnia in 3 of 16 cells. The shift of such a cell is that of two separate faces with the oxide between them, and not of a bonded gate stack.", "check_against_measurements": "This method missed its check: for six elements, differences between mean shifts were 0.32 V off, where 0.25 was allowed and predicting no change gives 0.44. That supports a large change's direction, and not its size. The other quantities are unchecked. No measured shift was compared for P. Measured with Y alone, in other stacks: −0.14 V for 0.1 nm of its oxide, and −0.22 V for 0.7 nm (Zheng et al., IEEE Transactions on Electron Devices, 2022).", "limits": "There is no silicon channel, gate metal or fixed charge, and the layer was put at the interface by hand. The potentials have no explicit long-range electrostatics. PET-MAD's energies favour large dipoles more than r²SCAN's do, so it probably exaggerates differences between layers. The slab's free faces can set its gap. The melt's height is fixed by an assumed volume for each oxide, which the added thickness mostly repeats.", "note": "This is one small glass. Its step scatters from glass to glass by 0.6 to 1.2 V, depending on the layer, so only the mean of many is a prediction. A state's shares are as the DFT code divides it among the atoms, and another division would give other shares.", "zero_of_the_shifts": "The blank only adds HfO₂ to HfO₂, which should shift nothing, yet its vacuum step lies 0.26 ± 0.05 V from that of the stack with no layer, for an unknown cause. So the zero of these shifts is unsure by about that much, and those from the blank were mostly more negative than the measured ones.", "threshold_shift_of_all_cells_V": {"mean": -0.339, "standard_error": 0.076, "cells": 128, "mean_from_the_stack_with_no_layer": -0.074}, "r2SCAN": {"vacuum_step_hafnia_less_silica_eV": 0.051, "slab_gap_eV": 4.342, "highest_filled_state_shares": {"O": 0.96, "Si": 0.0, "Hf": 0.0, "Y": 0.02, "P": 0.01}, "lowest_empty_state_shares": {"O": 0.39, "Si": 0.0, "Hf": 0.59, "Y": 0.01, "P": 0.0}, "threshold_shift_V": -0.505, "largest_force_left_eV_per_angstrom": 0.079, "dopants": {"P": {"effective_coordination_number": 3.97, "oxygen_bond_angstrom": 1.538, "share_of_its_oxygens_on_Si": 0.0, "share_of_its_oxygens_on_Hf": 0.38}, "Y": {"effective_coordination_number": 4.72, "oxygen_bond_angstrom": 2.252, "share_of_its_oxygens_on_Si": 0.46, "share_of_its_oxygens_on_Hf": 0.42}}, "Si_O_Si_bridges": 42, "oxygens_on_one_Si": 12, "O_O_bonds": 0}, "structure_from_the_learned_potentials": {"cell_angstrom": [10.5, 10.5, 30.0], "elements": "O O Si Si Si O O O Si O O Si O O Si O Si O Si Si O O O O O Si O Si O O O O Si O Si Si O O Si O O O O Si O O O O O O Si O O Si O O O O O O Si O Si O Si Si O O O Si Si O O O O O O O Hf O O Hf O Hf O Hf Hf O Hf O Hf Hf O O Hf O O O Hf O O O O O O Hf O O Hf O O Hf O O Hf O Hf O Hf O Hf Hf Hf O Hf O Hf O O O Hf O O O O O O O O O Hf O O Hf O O Y O O O O Y Y P O Y O O O O O Y O Y O P", "tags": "1110001110011001101110100001111000000010001001111010111100111110101110002211112111212211122112112221222112211121111121111221221112121211221111121111111111111111111111", "positions_angstrom": [[6.784, 9.083, 10.497], [9.329, 0.092, 11.523], [0.924, 7.041, 10.995], [5.177, 0.056, 7.055], [10.236, 8.836, 7.441], [8.065, 0.122, 8.754], [5.631, 4.957, 13.146], [2.9, 9.5, 10.148], [7.748, 2.175, 15.092], [1.141, 4.42, 7.835], [4.697, 5.555, 5.874], [4.871, 1.94, 11.045], [1.66, 2.362, 12.782], [2.021, 5.082, 5.47], [1.091, 3.98, 6.268], [0.318, 8.526, 11.278], [6.258, 8.728, 11.992], [6.965, 6.523, 7.018], [10.356, 9.864, 10.5], [4.822, 4.714, 9.693], [1.154, 6.497, 9.48], [5.476, 10.496, 8.618], [8.516, 6.402, 9.554], [4.266, 1.364, 6.656], [8.49, 2.088, 7.025], [3.159, 6.142, 6.0], [2.283, 10.496, 5.684], [6.696, 10.47, 9.672], [2.465, 7.261, 11.557], [3.542, 1.528, 10.247], [5.402, 5.91, 10.618], [9.384, 10.019, 6.645], [2.674, 8.983, 6.198], [4.204, 9.258, 6.776], [2.622, 1.268, 6.668], [8.585, 3.684, 6.682], [8.774, 4.814, 7.862], [2.877, 6.382, 7.588], [2.426, 0.516, 9.74], [6.706, 0.15, 6.449], [2.934, 7.616, 5.316], [1.292, 8.655, 7.03], [0.939, 0.637, 10.428], [8.154, 0.487, 7.176], [1.854, 2.555, 6.09], [10.29, 6.046, 11.549], [3.202, 4.736, 9.556], [6.864, 9.678, 13.15], [5.241, 3.411, 10.548], [9.471, 7.399, 7.248], [3.05, 2.182, 13.529], [7.084, 4.106, 6.091], [7.764, 5.048, 11.649], [2.205, 9.882, 14.337], [8.458, 1.707, 16.524], [6.675, 7.253, 12.409], [10.009, 3.853, 5.835], [5.543, 4.683, 8.238], [4.623, 8.894, 12.1], [9.64, 3.762, 10.58], [9.077, 5.278, 10.713], [8.775, 1.659, 13.913], [3.061, 8.774, 11.622], [2.164, 1.002, 8.228], [6.352, 5.742, 11.951], [2.068, 5.464, 8.651], [4.408, 1.771, 12.592], [6.23, 1.08, 10.774], [7.529, 3.81, 15.274], [8.352, 6.4, 7.88], [6.032, 5.204, 6.764], [10.206, 9.215, 9.022], [9.341, 3.375, 23.039], [1.835, 10.236, 22.42], [10.144, 1.699, 21.082], [1.502, 6.655, 14.418], [2.264, 9.647, 12.719], [9.42, 0.29, 18.529], [3.278, 8.636, 22.869], [4.55, 5.537, 15.932], [9.432, 6.795, 19.401], [10.385, 0.234, 16.629], [9.92, 8.719, 24.684], [5.798, 3.708, 21.77], [1.866, 1.641, 24.345], [3.047, 1.599, 22.682], [4.044, 2.072, 19.274], [4.779, 5.688, 21.791], [5.372, 4.147, 14.883], [4.095, 3.418, 22.835], [8.653, 1.456, 22.834], [6.56, 8.046, 20.562], [5.518, 9.727, 20.264], [6.777, 4.792, 23.58], [5.919, 0.28, 21.922], [5.834, 9.718, 16.252], [9.732, 7.069, 22.798], [7.179, 7.782, 24.61], [5.903, 6.656, 23.658], [7.057, 8.654, 18.588], [9.846, 10.21, 22.544], [1.471, 3.591, 22.546], [1.947, 8.687, 24.499], [6.762, 2.179, 22.72], [4.03, 7.994, 18.086], [0.592, 6.962, 24.259], [1.689, 6.851, 22.56], [2.454, 2.066, 20.651], [5.344, 9.64, 18.091], [2.34, 5.154, 20.775], [1.858, 5.066, 24.568], [9.717, 10.225, 20.49], [8.385, 3.528, 18.594], [3.488, 0.079, 18.749], [7.828, 1.642, 18.631], [1.966, 6.743, 18.826], [8.686, 5.279, 22.8], [7.567, 4.418, 21.104], [0.754, 3.274, 20.678], [0.792, 3.426, 18.671], [0.762, 6.677, 20.521], [2.99, 5.212, 22.86], [0.478, 3.424, 24.24], [7.37, 6.904, 22.163], [8.348, 8.579, 23.205], [9.862, 1.459, 24.527], [2.375, 8.884, 18.982], [10.141, 5.005, 21.034], [3.146, 8.857, 15.131], [7.346, 10.372, 23.203], [3.986, 6.02, 19.867], [9.882, 5.25, 24.58], [1.036, 9.381, 17.52], [5.363, 8.427, 22.422], [6.118, 6.331, 19.59], [8.304, 8.906, 21.052], [3.908, 6.802, 23.92], [4.274, 0.06, 23.107], [5.861, 1.325, 18.381], [4.926, 1.814, 21.094], [7.988, 5.361, 19.35], [3.247, 7.918, 20.799], [4.698, 4.013, 19.757], [0.654, 10.309, 24.133], [9.948, 5.104, 14.347], [7.801, 0.95, 20.58], [9.339, 4.522, 16.397], [1.436, 4.558, 16.579], [8.961, 9.542, 15.941], [3.058, 0.816, 14.493], [0.656, 8.79, 20.222], [2.808, 6.73, 16.194], [9.085, 9.648, 13.72], [10.493, 6.515, 14.609], [0.67, 10.226, 14.717], [5.192, 10.405, 14.458], [0.854, 2.108, 16.598], [9.709, 7.602, 13.872], [7.977, 5.882, 17.381], [3.613, 3.338, 14.467], [3.031, 2.883, 17.676], [10.13, 2.254, 12.033], [6.16, 1.84, 14.881], [8.834, 7.894, 17.449], [10.241, 6.7, 16.169], [1.587, 3.255, 17.337]]}, "structure_after_r2SCAN": {"cell_angstrom": [10.5, 10.5, 30.0], "elements": "O O Si Si Si O O O Si O O Si O O Si O Si O Si Si O O O O O Si O Si O O O O Si O Si Si O O Si O O O O Si O O O O O O Si O O Si O O O O O O Si O Si O Si Si O O O Si Si O O O O O O O Hf O O Hf O Hf O Hf Hf O Hf O Hf Hf O O Hf O O O Hf O O O O O O Hf O O Hf O O Hf O O Hf O Hf O Hf O Hf Hf Hf O Hf O Hf O O O Hf O O O O O O O O O Hf O O Hf O O Y O O O O Y Y P O Y O O O O O Y O Y O P", "tags": "1110001110011001101110100001111000000010001001111010111100111110101110002211112111212211122112112221222112211121111121111221221112121211221111121111111111111111111111", "positions_angstrom": [[6.777, 9.117, 10.487], [9.317, 0.167, 11.455], [0.927, 7.088, 10.992], [5.177, 0.056, 7.055], [10.236, 8.836, 7.441], [8.065, 0.122, 8.754], [5.541, 5.087, 13.066], [2.914, 9.523, 10.116], [7.701, 2.452, 14.945], [1.141, 4.42, 7.835], [4.697, 5.555, 5.874], [4.886, 2.002, 11.018], [1.66, 2.518, 12.652], [2.021, 5.082, 5.47], [1.091, 3.98, 6.268], [0.346, 8.586, 11.266], [6.243, 8.787, 11.983], [6.965, 6.523, 7.018], [10.365, 9.906, 10.481], [4.827, 4.765, 9.69], [1.158, 6.497, 9.487], [5.476, 10.496, 8.618], [8.498, 6.444, 9.538], [4.266, 1.364, 6.656], [8.49, 2.088, 7.025], [3.159, 6.142, 6.0], [2.283, 10.496, 5.684], [6.696, 10.499, 9.67], [2.468, 7.31, 11.548], [3.587, 1.553, 10.191], [5.418, 5.996, 10.556], [9.384, 10.019, 6.645], [2.674, 8.983, 6.198], [4.204, 9.258, 6.776], [2.622, 1.268, 6.668], [8.585, 3.684, 6.682], [8.774, 4.814, 7.862], [2.877, 6.382, 7.588], [2.446, 0.542, 9.74], [6.706, 0.15, 6.449], [2.934, 7.616, 5.316], [1.292, 8.655, 7.03], [0.958, 0.67, 10.41], [8.154, 0.487, 7.176], [1.854, 2.555, 6.09], [10.262, 6.13, 11.547], [3.207, 4.751, 9.555], [6.821, 9.794, 13.101], [5.26, 3.476, 10.548], [9.471, 7.399, 7.248], [3.02, 2.351, 13.452], [7.084, 4.106, 6.091], [7.744, 5.099, 11.63], [2.158, 10.073, 14.268], [8.458, 2.072, 16.373], [6.704, 7.327, 12.395], [10.009, 3.853, 5.835], [5.543, 4.683, 8.238], [4.615, 8.926, 12.077], [9.644, 3.853, 10.52], [9.063, 5.35, 10.71], [8.715, 1.893, 13.773], [3.056, 8.824, 11.605], [2.164, 1.002, 8.228], [6.344, 5.832, 11.911], [2.068, 5.464, 8.651], [4.388, 1.862, 12.553], [6.243, 1.138, 10.746], [7.462, 4.084, 15.122], [8.352, 6.4, 7.88], [6.032, 5.204, 6.764], [10.206, 9.215, 9.022], [9.343, 3.794, 22.86], [1.837, 10.654, 22.242], [10.192, 2.118, 20.894], [1.427, 6.943, 14.259], [2.291, 9.771, 12.664], [9.45, 0.704, 18.374], [3.28, 9.055, 22.69], [4.494, 5.765, 15.864], [9.393, 7.177, 19.218], [10.365, 0.619, 16.478], [9.922, 9.138, 24.505], [5.801, 4.123, 21.612], [1.868, 2.059, 24.166], [3.049, 2.018, 22.504], [4.067, 2.463, 19.092], [4.787, 6.101, 21.604], [5.301, 4.358, 14.836], [4.097, 3.836, 22.656], [8.654, 1.875, 22.656], [6.59, 8.46, 20.405], [5.562, 10.154, 20.1], [6.778, 5.21, 23.401], [5.922, 0.709, 21.761], [5.852, 9.996, 16.114], [9.734, 7.488, 22.619], [7.18, 8.201, 24.432], [5.905, 7.074, 23.48], [7.085, 9.053, 18.439], [9.848, 10.629, 22.365], [1.472, 4.01, 22.367], [1.949, 9.106, 24.32], [6.764, 2.594, 22.557], [4.099, 8.324, 18.049], [0.594, 7.381, 24.08], [1.691, 7.27, 22.382], [2.479, 2.497, 20.462], [5.358, 10.006, 17.958], [2.344, 5.586, 20.582], [1.86, 5.485, 24.39], [9.753, 10.628, 20.325], [8.378, 3.886, 18.451], [3.514, 0.445, 18.604], [7.836, 2.004, 18.489], [1.95, 7.144, 18.604], [8.688, 5.698, 22.621], [7.568, 4.818, 20.936], [0.78, 3.696, 20.491], [0.796, 3.856, 18.461], [0.773, 7.08, 20.347], [2.991, 5.631, 22.681], [0.48, 3.843, 24.061], [7.374, 7.322, 21.99], [8.35, 8.997, 23.026], [9.864, 1.878, 24.348], [2.392, 9.265, 18.812], [10.155, 5.417, 20.863], [3.069, 9.064, 15.108], [7.347, 10.791, 23.024], [4.017, 6.448, 19.673], [9.884, 5.668, 24.401], [1.07, 9.851, 17.362], [5.364, 8.846, 22.243], [6.146, 6.742, 19.436], [8.331, 9.319, 20.874], [3.91, 7.221, 23.742], [4.276, 0.478, 22.928], [5.876, 1.707, 18.196], [4.952, 2.241, 20.907], [7.97, 5.742, 19.187], [3.224, 8.33, 20.634], [4.681, 4.432, 19.522], [0.656, 10.728, 23.954], [9.924, 5.331, 14.298], [7.844, 1.366, 20.434], [9.262, 4.742, 16.305], [1.56, 4.924, 16.384], [8.94, 9.893, 15.847], [2.999, 1.008, 14.436], [0.66, 9.177, 20.031], [2.709, 6.952, 16.101], [9.017, 9.85, 13.658], [10.442, 6.751, 14.538], [0.62, 10.48, 14.56], [5.152, 10.626, 14.343], [0.74, 2.558, 16.378], [9.58, 7.805, 13.834], [7.924, 6.189, 17.208], [3.566, 3.527, 14.367], [2.985, 3.11, 17.466], [10.128, 2.356, 11.96], [6.128, 2.069, 14.771], [8.773, 8.204, 17.271], [10.264, 6.956, 16.1], [1.585, 3.619, 17.135]]}, "run_times": ["melt and quench of 2 cells with the learned potential PET-MAD, 64 runs (166 atoms): 2,109 to 5,119 s each on 4 vCPUs (AMD EPYC, Intel Xeon).", "r²SCAN relaxation, 128 runs (166 atoms): 110 to 1,414 s each on 16 vCPUs (AMD EPYC, Intel Xeon).", "HSE06 single point, 4 runs (166 atoms): 738 to 1,141 s each on 16 vCPUs (Intel Xeon)."]}